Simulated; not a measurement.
{"film": "hydrogenated amorphous carbon (a-C:H) with 36% H", "guest": "Rb", "charge": "+1", "method": "Plane-wave PAW DFT in our DFT code, at Γ, in fixed periodic cells with one added atom of the guest. Many starts were proposed by a learned potential, and r²SCAN found every structure here, with a cutoff of 330 eV, coarse grids and a held total spin. Energies are single points at those structures, with a free spin and the program's search for lower electronic states, in r²SCAN, r²SCAN+rVV10 and PBEsol at 570 eV, and in HSE06 and DD-PBE0 at 510 eV. (The cutoffs are smooth, and the program's warnings quote their upper ends, 10% higher.) Another method may prefer another site, spin or path than r²SCAN's. DD-PBE0 is PBE0 with 1/ε∞ of exact exchange, here 0.27. A full shell with a wide gap was tested for a magnetic state only in r²SCAN. There is no spin–orbit coupling, and no thermal or zero-point term. A cell's highest filled and lowest empty Kohn–Sham levels are given where they lie at the guest, shifted for its images, which can put them outside the gap.", "cells": "The film is modelled by 5 periodic cells, with no surface, which were chosen from 12 for a low energy and a wide gap. Each was built from chosen groups, with no dangling bond, by Wooten, Winer and Weaire's bond switching on our own rough springs, at a chosen 1.75 g/cm³, so its chemistry is assumed, and a deposited film has more defects. The learned potential PET-MAD-S 1.6 then relaxed each, with or without a brief anneal, and kept whichever of 20 or more local disturbances lowered it, and r²SCAN+rVV10 relaxed it to zero stress. This record uses 2 of them.", "check_against_measurements": "This film and charge haven't been checked. In the method's main check, which it missed, singly charged ions' barriers in SiO₂ and As₂Se₃ were about a quarter too low. Six looser comparisons were from 56% too low to 31% too high, and four disputed or doubtful measurements were missed by factors of 2 to 9.", "known_errors": "Cells' barriers scatter by a median 21% of their mean. A missed chain leaves a barrier too high, and a missed site too low. Searched twice as hard from another seed, 11 barriers under 2.8 eV moved by a mean of 7% (37% at worst). Higher ones are usually too high: 11 moved by a mean of 12% (39% at worst), mostly downwards. The RPA, at r²SCAN's structures, differed from 113 full shells' barriers by a mean of 4%, and VASP's r²SCAN from 14 barriers by 1%. In cells four times as large, 9 barriers at charge +1 moved by a mean of 1.4%, and 3 other saddles weren't found again. Real films have rarer and deeper traps, and other defects, than a few small cells do.", "film_alone": {"atoms_in_a_cell": {"C": 96, "H": 54}, "density_g_per_cm3": 1.75, "r²SCAN_permittivity_at_Γ_as_a_median_of_three_cells": {"static": 3.82, "optical": 3.73}, "gap_at_Γ_eV": {"r²SCAN": 2.42, "r²SCAN+rVV10": 2.41, "PBEsol": 2.22, "HSE06": 3.15, "DD-PBE0": 4.03}}, "definitions": "A cell's barrier is the highest top on the lowest chain of hops found that takes the guest from its lowest site to a site at least 10 Å away, and counts from the lowest site. The search, in r²SCAN, pulled the guest from the low sites in many directions, ran elastic bands between some of them, converged the saddles that mattered, and relaxed to both sides of each. The other methods were run only at the first site and r²SCAN's one or two highest tops, so they can miss their own highest. It's that atom's own barrier, with no field and no other defect. The charge is the whole cell's, and the barrier has no correction for its images. The film's strain energy is that of its atoms as they stand, with the guest taken away, over the untouched film. Its lasting change compares the last site with the first, each emptied and relaxed. Two of the film's atoms count as bonded up to 0.33 Å over their covalent radii's sum, unless both are Si, Ge, B or P and they share two or more N, O or C neighbours. A bond is listed as broken or made only if their distance also changes by over 0.5 Å, and a metal's contacts with metals, Si or Ge aren't listed.", "this_charge's_mean_energy_over_the_stablest_at_mid-gap_eV": {"r²SCAN": 0.0, "HSE06": 0.0}, "mean_barrier_eV": {"r²SCAN": 2.12, "r²SCAN+rVV10": 2.11, "PBEsol": 1.87, "HSE06": 2.08, "DD-PBE0": 2.08}, "methods_spread_percent_of_r²SCAN's": 12, "methods_agree_on_the_cells'_order": false, "rates": {"about": "log₁₀ of the rate a second of such a move, from each method's mean barrier, with an assumed prefactor of 10¹³ a second, no field, and the film and the charge unchanged. An error of 0.2 eV is 1.5 powers of ten at 400 °C.", "100 °C": {"r²SCAN": -15.6, "r²SCAN+rVV10": -15.5, "PBEsol": -12.3, "HSE06": -15.1, "DD-PBE0": -15.1, "r²SCAN's_slowest_and_fastest_cells": [-16.0, -15.2]}, "400 °C": {"r²SCAN": -2.9, "r²SCAN+rVV10": -2.8, "PBEsol": -1.0, "HSE06": -2.6, "DD-PBE0": -2.6, "r²SCAN's_slowest_and_fastest_cells": [-3.1, -2.6]}}, "by_cell": {"cell 1": {"search": "148 pulls and 8 bands met 21 sites and 9 converged saddles, in 5,234 force calls, of which the last 3,773 gained little or nothing.", "barrier_eV": {"r²SCAN": 2.15, "r²SCAN+rVV10": 2.13, "PBEsol": 1.8, "HSE06": 2.12, "DD-PBE0": 2.14}, "r²SCAN": {"lowest_site": {"film's_bonds_changed": {"broken": {"C–H": 1}, "made": {"C–H": 1}}, "neighbours_Å": "H 2.69, H 2.69, H 2.71, H 2.75, H 2.80, H 2.83, H 2.99, C 3.10, C 3.42", "guest's_Bader_charge_e": 0.87, "cell's_moment_μB": 0, "film's_strain_energy_eV": -0.52, "atoms_within_3.6_Å_of_the_guest_xyz": "H 2.07 -1.28 1.14; H -1.52 1.60 -1.55; H 0.57 -0.31 -2.63; H -2.07 -1.14 -1.40; H -0.12 -2.67 0.82; H -0.68 -1.50 2.30; H -0.97 -0.77 -2.71; H -1.69 2.42 0.50; H 2.09 0.47 -2.19; H 0.00 1.48 -2.68; C 0.59 0.47 3.01; C -0.04 1.63 2.76; H 0.31 2.41 2.10; C -2.55 1.25 -1.58; C 1.63 -0.25 -2.88; C 2.55 -0.81 1.99; C -2.01 -0.98 -2.48; C -2.87 -0.17 1.85; C -2.66 1.15 1.84; C 1.94 0.01 2.84; H 2.25 2.47 1.17; C -2.74 2.17 0.73"}, "highest_top": {"distance_from_the_lowest_site_Å": 6.1, "film's_bonds_changed_since_then": "none", "neighbours_Å": "H 2.32, H 2.43, H 2.44, H 2.65, C 2.67, C 2.69, H 2.74, C 2.78, C 2.83, C 2.97", "guest's_Bader_charge_e": 0.8, "cell's_moment_μB": 0, "film's_strain_energy_eV": 0.71, "atoms_within_3.6_Å_of_the_guest_xyz": "H 0.24 -0.24 2.29; H -1.07 2.08 0.65; H 0.01 1.49 1.94; H -2.37 -0.01 -1.19; C -1.82 0.68 -1.83; C -0.68 0.20 -2.59; H -2.04 -0.12 1.83; C 2.59 -0.39 0.94; C 0.24 0.76 2.71; C 2.33 -1.56 0.34; C -0.05 -1.01 -2.70; H 2.84 0.50 0.36; C 0.65 -2.68 -1.11; C -0.31 -2.25 -1.97; H 0.52 2.93 -0.49; C 2.09 -2.21 -1.07; C -2.04 2.01 -1.70; H 2.13 -2.35 1.06; H -0.87 -1.71 2.76; C -2.01 2.58 0.84; C 0.12 1.21 -3.23; C -2.25 0.62 2.61; C 2.58 -0.15 2.45; H 0.65 -3.04 1.74"}, "hops": [{"top_eV": 0.91, "neighbours_at_the_top_Å": "H 2.39, H 2.46, H 2.65, H 2.71, H 2.73, H 2.78", "next_site_eV": 0.7, "neighbours_there_Å": "H 2.37, H 2.46, H 2.59, H 2.62, H 2.77, H 2.82, C 2.85, H 2.86, H 2.94, H 2.95, C 3.15", "guest_moves_Å": 3.7, "film's_largest_move_Å": 0.9}, {"top_eV": 2.15, "neighbours_at_the_top_Å": "H 2.32, H 2.43, H 2.44, H 2.65, C 2.67, C 2.69, H 2.74, C 2.78, C 2.83, C 2.97", "next_site_eV": 1.59, "neighbours_there_Å": "H 2.18, H 2.39, H 2.47, H 2.63, C 2.81, H 2.94, C 3.13, C 3.18", "guest_moves_Å": 5.1, "film's_largest_move_Å": 3.2, "lesser_sites_passed": 1}, {"top_eV": 1.8, "neighbours_at_the_top_Å": "H 2.17, H 2.55, H 2.63, H 2.68, C 2.82, C 2.89, H 3.09", "next_site_eV": 0.55, "neighbours_there_Å": "H 2.56, H 2.57, H 2.58, H 2.74, H 2.81, C 3.01, C 3.18", "guest_moves_Å": 3.1, "film's_largest_move_Å": 0.9}], "film's_bonds_changed_at_the_end": "none", "lasting_change_in_the_film_eV": 0.5}}, "cell 2": {"search": "106 pulls and 9 bands met 15 sites and 4 converged saddles, in 3,883 force calls, until nothing was left to try.", "barrier_eV": {"r²SCAN": 2.09, "r²SCAN+rVV10": 2.1, "PBEsol": 1.93, "HSE06": 2.04, "DD-PBE0": 2.03}, "r²SCAN": {"lowest_site": {"film's_bonds_changed": {"broken": {"C–H": 1}, "made": {"C–H": 1}}, "neighbours_Å": "H 2.73, H 2.92, H 3.02, H 3.04, C 3.12, C 3.30", "guest's_Bader_charge_e": 0.88, "cell's_moment_μB": 0, "film's_strain_energy_eV": -0.6, "atoms_within_3.6_Å_of_the_guest_xyz": "H -0.83 2.47 0.81; H 1.48 0.54 -2.45; H 0.42 -2.48 1.67; H -1.49 -2.51 -0.84; C -2.69 -1.47 0.58; C -0.82 3.06 -0.11; H 3.18 -0.26 -0.06; C -1.96 -1.99 1.70; C -2.24 -0.03 -2.42; H 1.69 2.69 0.94; C -1.66 -1.09 2.68; H 2.69 -1.99 -0.31; C -2.52 -2.12 -0.81; H 0.83 -1.73 -2.86; H 3.09 1.34 -0.82; C -3.47 -0.34 0.88"}, "highest_top": {"distance_from_the_lowest_site_Å": 6.7, "film's_bonds_changed_since_then": "none", "neighbours_Å": "H 2.19, H 2.19, H 2.28, H 2.29, H 2.35, H 2.70", "guest's_Bader_charge_e": 0.85, "cell's_moment_μB": 0, "film's_strain_energy_eV": 0.04, "atoms_within_3.6_Å_of_the_guest_xyz": "H 0.53 1.56 -1.44; H -0.18 -1.94 1.02; H 1.94 -0.88 0.81; H -2.11 -0.36 0.83; H -1.63 1.15 -1.24; H 0.83 2.33 1.08; H 2.40 1.15 -0.81; C -2.89 -1.03 0.47; C 2.52 -1.76 0.57; C 0.32 -2.84 1.29; C 0.53 2.60 -1.73; C -1.76 2.22 -1.41; H -0.49 0.64 -3.25; H -1.52 2.90 0.70; C -3.05 -0.94 -1.05; H 2.91 -1.63 -0.44; C -1.29 3.21 -0.32; C 1.18 3.23 0.56; C 1.71 -3.04 0.70; C 0.24 3.51 -0.59"}, "hops": [{"top_eV": 2.09, "neighbours_at_the_top_Å": "H 2.19, H 2.19, H 2.28, H 2.29, H 2.35, H 2.70", "next_site_eV": 1.07, "neighbours_there_Å": "H 2.39, H 2.39, H 2.46, H 2.51, H 2.60, H 2.67, H 2.84, H 2.96", "guest_moves_Å": 8.0, "film's_largest_move_Å": 0.7, "lesser_sites_passed": 1}, {"top_eV": 1.92, "neighbours_at_the_top_Å": "H 2.21, H 2.47, H 2.58, H 2.65, C 2.65, H 2.74, H 2.98", "next_site_eV": 0.0, "neighbours_there_Å": "H 2.73, H 2.92, H 3.02, H 3.04, C 3.12, C 3.30", "guest_moves_Å": 4.5, "film's_largest_move_Å": 0.7}], "film's_bonds_changed_at_the_end": "none", "lasting_change_in_the_film_eV": 0.0}}}, "doubts": ["Some of these results are doubtful; see the notes after them."], "notes_on_the_results": {"doubts": ["In cell 1 the guest leaves the film damaged, so a lower way probably exists, which may be a collective one."]}, "run_times": ["further relaxations at one charge, in r²SCAN at the searches' cutoff, in our DFT code, 2 runs (151 atoms): 47 to 60 s each on one H100.", "a stretch of the search for hops, in r²SCAN at the searches' cutoff, in our DFT code, 2 runs (151 atoms): 354 to 447 s each on one H100.", "single points in r²SCAN, with the search for lower states, in our DFT code, 6 runs (150 to 151 atoms): 146 to 306 s each on 8 vCPUs (AMD EPYC 9755).", "single points in r²SCAN, then r²SCAN+rVV10, then PBEsol, with the search for lower states, in our DFT code, 5 runs (151 atoms): 87 to 128 s each on 8 vCPUs (AMD EPYC 9755).", "single points in HSE06, then DD-PBE0, with the search for lower states, in our DFT code, 5 runs (151 atoms): 12 to 21 s each on one H100.", "relaxations of the film with the guest taken out, in r²SCAN at the searches' cutoff, in our DFT code, 2 runs (150 atoms): 124 to 157 s each on 4 vCPUs (AMD EPYC 9755)."]}